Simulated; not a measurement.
{"formula": "ZrTiN2", "space_group": "P4/mmm", "property": "Bader charges", "method": {"name": "r²SCAN, with Bader's analysis of the density", "program": "our DFT code", "known_error": "In our tests on over 100 crystals, our DFT code's and VASP's mean charges of an element differed by 0.01 e in the median, and by about 0.3 e at most, in perchlorates, where our DFT code's match a calculation with all the electrons."}, "notes": ["A Bader charge is not an oxidation state: in a salt it's usually smaller, and in an alloy it also counts how the atoms share the space.", "Our own script averages the atoms' charges, and gives any maximum of the density on a bond between two like atoms of a non-metal or metalloid to those atoms.", "Electrons between the atoms, as in an electride, count as an atom's unless the density has a maximum there."], "caution": "The crystal's structure or ground state is in some doubt; see the notes after the results.", "structure": {"cell": {"a": 3.141, "c": 4.427}, "sites": [["Zr", "1a", 0, 0, 0], ["Ti", "1d", 0.5, 0.5, 0.5], ["N", "1b", 0, 0, 0.5], ["N", "1c", 0.5, 0.5, 0]], "relaxed_in": "r²SCAN", "starting_structure": "an ordered model of a disordered alloy, made by putting other elements into a structure from the Materials Project or the Crystallography Open Database and relaxing it with the learned potential PET-OMat"}, "values": {"mean_charges_e": {"Zr": 2.09, "Ti": 1.75, "N": -1.92}, "mean_basin_volumes_Å3": {"Zr": 10.6, "Ti": 8.6, "N": 12.2}}, "ground_state": {"method": "r²SCAN", "program": "our DFT code", "energy_above_hull_meV_per_atom": 87, "magnetic_order": "none"}, "notes_on_the_results": {"notes": ["The remaining notes are on the crystal's structure and ground state.", "Another structure of this formula, one from the Materials Project in space group R-3m, lies 27 meV per atom below the crystal."]}, "run_times": {"this_property": ["Our DFT code, r²SCAN single point with Bader charges (4 atoms, 4,840 k-points): 10 s on 4 vCPUs (AMD EPYC)."]}}